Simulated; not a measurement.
{"formula": "TbIr3B2", "space_group": "P6/mmm", "property": "relaxed structure and formation energy", "method": {"name": "r²SCAN", "program": "our DFT code", "known_error": "On compounds of trivalent lanthanides with 4f in the core in our tests, it missed measured volumes by 1.5% and five formation enthalpies by 0.1 eV per atom on average. Its competing phases and elements may have used one too. Put on one zero, their energies agreed within 0.13 meV per atom in nine of ten, but about one magnetic run in fifty ended in another state."}, "notes": ["A learned potential took the relaxation's first steps, and DFT finished it. No distortion of lower symmetry was looked for, except any that an order of spins or orbitals brings, so the crystal may be unstable against one.", "The values with spin–orbit coupling rest on a further run, with no atom moved. All the others leave it out. In our tests on six compounds, our DFT code and VASP differed by 0.01 eV per atom on average in the coupling's effect on the formation energy. The coupling's change in the states at the Fermi level is from a coarse mesh of k-points, which in our tests left it up to 0.06 per eV per atom off.", "The hull is built from a list of measured and predicted phases of these elements, in the same method. Most of those were relaxed by a learned potential and then loosely by DFT, which in a few left the potential's cell as it was.", "The states at the Fermi level are averaged over about 0.1 eV.", "The formation energy is relative to hcp Tb (taken without spin, though weak 5d moments would lower it by about 20 meV per atom), fcc Ir and α-rhombohedral B.", "Our list of phases has no other structure of this formula, so none was compared.", "Tb is calculated as trivalent, with its 4f electrons held in the core, so their moment and levels are left out. Its PAW file is pslibrary's, regenerated with an added f projector that was set by agreement with VASP.", "Holding 4f in the core leaves false steps in formation energy from one lanthanide to the next. The energy above the hull mostly cancels these steps. A frozen 4f shell overstates the lanthanides' contraction. In our r²SCAN tests against measured cells, insulators' volumes were typically 2% too large with Pr or Nd and 1 to 2% too small with Dy to Tm, against 0.5% too large with Y, La or Lu.", "Its values with spin–orbit coupling are our DFT code's without it, plus the changes that VASP finds in r²SCAN, since our DFT code can't add it with our PAW files that hold 4f electrons in the core."], "structure": {"cell": {"a": 5.448, "c": 3.121}, "sites": [["Tb", "1a", 0, 0, 0], ["Ir", "3g", 0.5, 0, 0.5], ["B", "2c", "1/3", "2/3", 0]], "relaxed_in": "r²SCAN", "before_relaxation": {"source": "a calculated one from the Materials Project", "space_group": "P6/mmm", "cell": {"a": 5.439, "c": 3.151}, "sites": [["Tb", "1a", 0, 0, 0], ["Ir", "3g", 0.5, 0, 0.5], ["B", "2c", "1/3", "2/3", 0]]}}, "values": {"formation_energy_eV_per_atom": -0.768, "energy_above_hull_meV_per_atom": 8, "band_gap_eV": 0.0, "states_at_fermi_level_per_eV_per_atom": 0.28, "unenhanced_sommerfeld_coefficient_mJ_per_K2_per_mol_of_atoms": 0.66, "density_g_per_cm3": 15.67, "volume_Å3_per_atom": 13.37, "magnetic_order_without_4f_moments": "none", "formation_energy_with_spin_orbit_eV_per_atom": -0.748, "band_gap_with_spin_orbit_eV": 0.0, "states_at_fermi_level_with_spin_orbit_per_eV_per_atom": 0.31, "dimensions_of_bonding": 3, "is_polar": false, "nearest_neighbours_Å": {"Ir–B": 2.22, "Tb–Tb": 3.12}, "neighbours": {"Tb": "2 Tb at 3.12 Å, 12 Ir at 3.14 Å and 6 B at 3.15 Å", "Ir": "4 B at 2.22 Å, 4 Ir at 2.72 Å and 4 Tb at 3.14 Å [2 more Ir at 3.12 Å]", "B": "6 Ir at 2.22 Å and 3 Tb at 3.15 Å"}, "lowest_mixture_of_other_formulas": [{"formula": "Tb2Ir5B4", "space_group": "Fmmm", "share_of_atoms": 0.458, "formation_energy_eV_per_atom": -0.838, "structure_is_from": "OQMD"}, {"formula": "Tb2Ir9B6", "space_group": "P6/mmm", "share_of_atoms": 0.354, "formation_energy_eV_per_atom": -0.667, "structure_is_from": "Alexandria"}, {"formula": "Tb2Ir5B2", "space_group": "R-3m", "share_of_atoms": 0.188, "formation_energy_eV_per_atom": -0.834, "structure_is_by_analogy": true}], "energy_above_that_mixture_meV_per_atom": 8}, "notes_on_the_results": {"notes": ["The relaxed crystal is itself among the listed phases, one from the Materials Project, and the Materials Project or the COD lists a sample in its space group.", "No lower state came from starting with parallel spins.", "Its electrons could fill whole bands, but these overlap the next by at least 1.31 eV."]}, "run_times": {"relaxation_and_ground_state": ["The learned potential PET-OMat, first guess at the structure, which DFT may not use (6 atoms): 10 s on 4 vCPUs (Intel Xeon).", "Our DFT code, r²SCAN single point, 5 runs (6 atoms): from 5 s (539 k-points, light settings) to 10 s (1,296 k-points) on 4 vCPUs (AMD EPYC), summing to 40 s.", "Our DFT code, r²SCAN relaxation, 2 runs (6 atoms): 11 s (588 k-points, 5 steps) and 12 s (1,296 k-points, 4 steps) on 4 vCPUs (AMD EPYC).", "Our DFT code, r²SCAN single point with band energies (6 atoms, 637 k-points, bands at 223 k-points): 11 s on 4 vCPUs (AMD EPYC)."]}}